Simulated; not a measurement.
{"formula": "Pd2TiSb", "space_group": "P4/mmm", "property": "plasma frequency and Fermi velocity", "method": {"name": "r²SCAN", "program": "The DFT code and BoltzTraP2 26.3.1", "known_error": "In our tests on 28 metals, its plasma frequencies missed the measured ones by 13% in the median and were mostly too high, most of all in the magnets Fe and FeSn, at 1.7 and 2.6 times the measured."}, "notes": ["BoltzTraP2 interpolated the bands from 270 irreducible k-points. The sums over the Fermi surface are at 300 K, without spin–orbit coupling. The plasma frequency is Drude's, unscreened. All electrons are taken to have one mean free path λ, which isn't calculated. Correlations that make electrons heavier are left out."], "structure": {"cell": {"a": 4.023, "c": 4.115}, "sites": [["Pd", "2e", 0, 0.5, 0.5], ["Ti", "1a", 0, 0, 0], ["Sb", "1c", 0.5, 0.5, 0]], "relaxed_in": "r²SCAN", "starting_structure": "a calculated one from the Alexandria database"}, "values": {"plasma_frequency_eV": 3.43, "rms_fermi_velocity_1e5_m_per_s": 3.88, "resistivity_times_mean_free_path_1e-16_ohm_m2": 17.5, "lowest_plasma_frequency_eV": 3.03, "highest_plasma_frequency_eV": 4.12, "resistivity_times_mean_free_path_along_best_axis_1e-16_ohm_m2": 13.5, "resistivity_times_mean_free_path_along_worst_axis_1e-16_ohm_m2": 20.6}, "ground_state": {"method": "r²SCAN", "program": "dft", "energy_above_hull_meV_per_atom": 129, "magnetic_order": "none"}, "notes_on_the_results": {"notes": ["The plasma frequency is 3.03 eV in the ab plane and 4.12 along c, with a root mean square of 3.43. On their own k-mesh, these sums have 0.50 states per eV and atom at the Fermi level.", "The resistivity times λ is 20.6 × 10⁻¹⁶ Ω m² in the ab plane and 13.5 along c, with a harmonic mean of 17.5."]}, "run_times": {"this_property": ["r²SCAN single point with band energies, 3 runs (4 atoms, 640 k-points): from 9 s (bands at 270 k-points) to 26 s (bands at 320 k-points) on 4 vCPUs (Intel Xeon), summing to 46 s.", "BoltzTraP2, band interpolation and Boltzmann transport, 2 runs (4 atoms, 5 bands): 5 s (115 irreducible k-points) and 5 s (270 irreducible k-points) on 4 vCPUs (AMD EPYC).", "Together these used 3.7 vCPU-minutes."]}}